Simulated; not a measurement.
{"formula": "C9H10CeNO12", "space_group": "P-1", "property": "relaxed structure and formation energy", "method": {"name": "r²SCAN+rVV10", "program": "dft", "known_error": "On molecular and organic crystals with hydrogen in our tests, none with a Hubbard U, it put 14 formation energies 0.1 eV per atom below their measured enthalpies, and made volumes 5% too small, on average. Its competing phases and elements may have used any of our builds. Put on one zero, their energies agreed within 0.13 meV per atom in nine of ten, but about one magnetic run in fifty ended in another state."}, "notes": ["The hull is built from a list of measured and predicted phases of these elements, in the same method. Most of those were relaxed by a learned potential and then loosely by DFT, which in a few left the potential's cell as it was.", "The formation energy leaves out zero-point energy, which matters with so much hydrogen.", "An organic compound can lie far above the hull and still keep, since its bonds change only over high barriers.", "The groups are judged by their atoms' distances, and leave out bonds to metals.", "A label such as H1 counts that element's sites, in the structure's order.", "The formation energy is relative to N₂ molecules, H₂ molecules, fcc Ce, graphite and O₂ molecules.", "Our list of phases has no other structure of this formula, so none was compared.", "r²SCAN leaves the 4f electron of trivalent Ce at the Fermi level, which can make an insulator a metal. A partly filled 4f shell has several states in r²SCAN, and a calculation can end in one that is up to 0.1 eV per atom above the lowest.", "Beside the open 4f shell of trivalent Ce, Eu or Yb, the gap in r²SCAN+rVV10 usually opens at the 4f levels, and was 4 to 8 times too narrow in our tests on five oxides.", "r²SCAN+rVV10 can choose the wrong magnetic order, or give one to a crystal that really has none.", "The moment on Ce is the spin alone, without the orbital moment, which opposes the spin and is usually larger."], "caution": "Some of these results are doubtful; see the notes after them.", "structure": {"cell": {"a": 8.209, "b": 8.991, "c": 9.442, "alpha": 97.27, "beta": 115.79, "gamma": 93.74}, "sites": [["N", "2i", 0.2249, 0.0817, 0.4724], ["H", "2i", 0.0826, 0.7347, 0.0549], ["H", "2i", 0.0972, 0.3195, 0.9414], ["H", "2i", 0.1166, 0.509, 0.6775], ["H", "2i", 0.2298, 0.6004, 0.8518], ["H", "2i", 0.3219, 0.7618, 0.7186], ["H", "2i", 0.3192, 0.0705, 0.0754], ["H", "2i", 0.3928, 0.7161, 0.0996], ["H", "2i", 0.4026, 0.4772, 0.1499], ["H", "2i", 0.4849, 0.498, 0.3306], ["H", "2i", 0.458, 0.3425, 0.9427], ["Ce", "2i", 0.1705, 0.3043, 0.3058], ["C", "2i", 0.1723, 0.2537, 0.6598], ["C", "2i", 0.2162, 0.101, 0.6109], ["C", "2i", 0.2242, 0.9943, 0.8524], ["C", "2i", 0.2507, 0.9873, 0.7045], ["C", "2i", 0.271, 0.9535, 0.421], ["C", "2i", 0.2868, 0.9492, 0.2686], ["C", "2i", 0.2964, 0.8528, 0.6503], ["C", "2i", 0.308, 0.8342, 0.5066], ["C", "2i", 0.3519, 0.684, 0.4511], ["O", "2i", 0.0426, 0.3125, 0.0143], ["O", "2i", 0.0925, 0.9161, 0.8474], ["O", "2i", 0.1238, 0.6011, 0.7494], ["O", "2i", 0.1763, 0.2816, 0.7937], ["O", "2i", 0.1407, 0.3442, 0.5609], ["O", "2i", 0.2213, 0.5794, 0.3913], ["O", "2i", 0.2858, 0.075, 0.2198], ["O", "2i", 0.3026, 0.8262, 0.2021], ["O", "2i", 0.35, 0.0768, 0.9812], ["O", "2i", 0.4188, 0.6293, 0.0426], ["O", "2i", 0.4214, 0.4192, 0.2357], ["O", "2i", 0.4866, 0.3302, 0.5242]], "relaxed_in": "r²SCAN+rVV10", "before_relaxation": {"source": "a measured one from the Crystallography Open Database", "space_group": "P-1", "cell": {"a": 8.47, "b": 8.969, "c": 9.426, "alpha": 95.7, "beta": 115.11, "gamma": 95.39}, "sites": [["N", "2i", 0.2248, 0.0757, 0.4676], ["H", "2i", 0.0483, 0.7198, 0.0291], ["H", "2i", 0.0995, 0.3438, 0.951], ["H", "2i", 0.107, 0.5153, 0.6926], ["H", "2i", 0.1876, 0.6027, 0.847], ["H", "2i", 0.3189, 0.7668, 0.7113], ["H", "2i", 0.3196, 0.0563, 0.0489], ["H", "2i", 0.3765, 0.7106, 0.0772], ["H", "2i", 0.4019, 0.4701, 0.1466], ["H", "2i", 0.4782, 0.4904, 0.3114], ["H", "2i", 0.4816, 0.3127, 0.9563], ["Ce", "2i", 0.1785, 0.3047, 0.306], ["C", "2i", 0.152, 0.2344, 0.6446], ["C", "2i", 0.2088, 0.0882, 0.6033], ["C", "2i", 0.2144, 0.9817, 0.8446], ["C", "2i", 0.2447, 0.9756, 0.6976], ["C", "2i", 0.2761, 0.9509, 0.421], ["C", "2i", 0.2915, 0.9495, 0.2666], ["C", "2i", 0.2957, 0.8461, 0.6487], ["C", "2i", 0.3131, 0.8316, 0.5071], ["C", "2i", 0.3614, 0.6846, 0.4547], ["O", "2i", 0.0493, 0.3397, 0.0121], ["O", "2i", 0.089, 0.9015, 0.8441], ["O", "2i", 0.0988, 0.5842, 0.7568], ["O", "2i", 0.1229, 0.2466, 0.7638], ["O", "2i", 0.138, 0.3325, 0.5539], ["O", "2i", 0.2366, 0.577, 0.393], ["O", "2i", 0.2786, 0.0759, 0.2116], ["O", "2i", 0.3162, 0.8327, 0.2069], ["O", "2i", 0.3373, 0.0679, 0.9692], ["O", "2i", 0.4142, 0.6515, 0.0263], ["O", "2i", 0.4234, 0.4262, 0.2274], ["O", "2i", 0.4809, 0.3236, 0.5161]]}}, "values": {"formation_energy_eV_per_atom": -1.068, "energy_above_hull_meV_per_atom": 106, "cohesive_energy_eV_per_atom": 5.19, "band_gap_eV": 0.49, "gap_is_direct": true, "least_direct_gap_eV": 0.49, "density_g_per_cm3": 2.5, "volume_Å3_per_atom": 9.34, "magnetic_order": "antiferromagnetic", "kind_of_order_is_decided_in_this_method": false, "net_moment_μB_per_formula_unit": 0.0, "covalent_groups_of_non_metals_per_formula_unit": {"C9H2NO8": 1, "H2O": 4}, "dimensions_of_bonding": 2, "is_polar": false, "nearest_neighbours_Å": {"H–O": 0.97, "H–C": 1.08, "C–O": 1.23, "N–C": 1.33, "C–C": 1.39, "Ce–O": 2.45}, "neighbours": {"N": "2 C at 1.33 Å (120° apart) and 1 Ce at 2.64 Å", "H1, H2, H3, H4, H8 and H9": "1 O at 0.98 Å, facing 1 O at 1.77 to 1.86 Å (O–H···O 157 to 172°)", "H5": "1 C at 1.08 Å", "H6": "1 O at 1.03 Å, facing 1 O at 1.50 Å (O–H···O 175°)", "H7": "1 O at 0.98 Å, facing 1 O at 1.72 Å (O–H···O 163°)", "H10": "1 O at 0.97 Å, facing 1 O at 2.11 Å (O–H···O 151°)", "Ce": "8 O at 2.45 to 2.61 Å and 1 N at 2.64 Å", "C1, C3, C6 and C9": "2 O at 1.23 to 1.29 Å (124 to 126° apart) and 1 C at 1.50 to 1.51 Å", "C2 and C5": "1 N at 1.33 Å and 2 C at 1.39 to 1.51 Å", "C4 and C8": "3 C at 1.39 to 1.51 Å", "C7": "1 H at 1.08 Å and 2 C at 1.39 Å (C–C–C 120°)", "O1, O3 and O11": "2 H at 0.98 Å (101 to 106° apart) and 1 Ce at 2.47 to 2.61 Å", "O2, O5, O6, O7 and O12": "1 C at 1.23 to 1.27 Å and 1 Ce at 2.45 to 2.58 Å", "O4 and O8": "1 C at 1.24 Å", "O9": "1 H at 1.03 Å and 1 C at 1.29 Å", "O10": "2 H at 0.97 and 0.98 Å (105° apart)"}, "lowest_mixture_of_other_formulas": [{"formula": "NH4HCO3", "space_group": "Pccn", "share_of_atoms": 0.303, "formation_energy_eV_per_atom": -0.965, "structure_is_from": "the Materials Project"}, {"formula": "H2O", "space_group": "R-3", "share_of_atoms": 0.227, "formation_energy_eV_per_atom": -1.067, "structure_is_from": "the Materials Project"}, {"formula": "Ce2(CO3)3", "space_group": "I2_13", "share_of_atoms": 0.212, "formation_energy_eV_per_atom": -2.42, "structure_is_by_analogy": true}, {"formula": "C", "share_of_atoms": 0.167}, {"formula": "CO2", "space_group": "Pa-3", "share_of_atoms": 0.091, "formation_energy_eV_per_atom": -1.384, "structure_is_from": "the Materials Project"}], "energy_above_that_mixture_meV_per_atom": 106}, "measured": ["Measured at 113 K: a = 8.470 Å, b = 8.969 Å, c = 9.426 Å, α = 95.70°, β = 115.11° and γ = 95.39° (Yang et al., CrystEngComm, 2011; COD 7210473). The relaxed volume is 3.3% smaller. In the measured cell, the relaxed fractional coordinates put the farthest atom 0.48 Å from its measured place."], "notes_on_the_results": {"notes": ["DFT reaches this structure both by itself and after a learned potential has taken the relaxation's first steps. No distortion of lower symmetry was looked for, except any that an order of spins or orbitals brings, so the crystal may be unstable against one.", "The lowest orders that were compared lie within 1 meV per magnetic atom of each other, so in this method the crystal would order only below about 10 K, if at all, unless other pairs of spins couple more strongly.", "The crystal's relaxation moved far from the starting structure.", "The strongest bonds, judged by their lengths, form layers and separate H₂O groups, and the shortest contact between those is H–O at 1.50 Å. That joins two of one kind of part, and not parts of different kinds. Between atoms other than H it is O–O at 2.53 Å.", "The magnetic order is undecided, since the lowest states are too close to rank with confidence.", "The band gap is direct, at the zone-boundary point k = (0.5, 0, −0.5). The valence bands are as high at the zone-boundary point k = (0.5, −0.5, 0), to within 0.01 eV. Here k is in the reciprocal axes of the conventional cell."]}, "run_times": {"relaxation_and_ground_state": ["The learned potential PET-MAD, first guess at the structure, which DFT may not use (66 atoms): 38 s on 4 vCPUs (AMD EPYC).", "r²SCAN+rVV10 single point, 26 runs: from 12 s (66 atoms, 3×3×3 k-mesh, light settings) to 1.9 min (66 atoms, 96 k-points, spin-polarised) on 16 vCPUs (AMD EPYC), summing to 19 min.", "r²SCAN+rVV10 relaxation, 4 runs (66 atoms, spin-polarised): from 70 s (18 k-points, 11 steps) to 3.1 min (72 k-points, 2 steps) on 16 vCPUs (AMD EPYC), summing to 8.2 min.", "r²SCAN+rVV10 single point with band energies, 2 runs (66 atoms, 72 k-points, spin-polarised): 4.4 min (bands at 156 k-points) and 5.4 min (bands at 45 k-points) on 16 vCPUs (AMD EPYC).", "Together these used 10 vCPU-hours."]}}